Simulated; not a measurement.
{"formula": "LaNbRu", "space_group": "P4/nmm", "property": "Bader charges", "method": {"name": "r²SCAN, with Bader's analysis of the density", "program": "our DFT code", "known_error": "In our tests on over 100 crystals, our DFT code's and VASP's mean charges of an element differed by 0.01 e in the median, and by about 0.3 e at most, in perchlorates, where our DFT code's match a calculation with all the electrons."}, "notes": ["A Bader charge is not an oxidation state: in a salt it's usually smaller, and in an alloy it also counts how the atoms share the space.", "Our own script averages the atoms' charges, and gives any maximum of the density on a bond between two like atoms of a non-metal or metalloid to those atoms.", "Electrons between the atoms, as in an electride, count as an atom's unless the density has a maximum there."], "structure": {"origin_choice": 2, "cell": {"a": 4.561, "c": 6.667}, "sites": [["La", "2c", 0.25, 0.25, 0.3666], ["Nb", "2a", 0.75, 0.25, 0], ["Ru", "2c", 0.25, 0.25, 0.8185]], "relaxed_in": "r²SCAN", "starting_structure": "a calculated one from the Open Quantum Materials Database"}, "values": {"mean_charges_e": {"La": 1.12, "Nb": 0.79, "Ru": -1.91}, "mean_basin_volumes_Å3": {"La": 25.2, "Nb": 16.6, "Ru": 27.5}}, "ground_state": {"method": "r²SCAN", "program": "our DFT code", "energy_above_hull_meV_per_atom": 87, "magnetic_order": "none"}, "run_times": {"this_property": ["Our DFT code, r²SCAN single point with Bader charges (6 atoms, 640 k-points): 30 s on 4 vCPUs (Intel Xeon)."]}}